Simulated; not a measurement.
{"formula": "Ba2Ga3Sn", "space_group": "Pmm2", "property": "Mössbauer parameters", "of": {"nucleus": "119Sn"}, "method": {"name": "r²SCAN", "program": "dft", "known_error": "In our tests its isomer shifts missed 27 measured ones by 0.12 mm/s on average, and its splittings were typically a quarter off, and too large for tin(II)."}, "notes": ["The parameters are for atoms at rest. Velocities are for the γ ray of 23.87 keV. The splitting has the sign of eQVzz, for the excited level's tabulated quadrupole moment Q of −132 mb (Stone, IAEA, INDC(NDS)-0833, 2021).", "The isomer shift is against CaSnO₃ or SnO₂, from the density at the nucleus by a straight line that is fitted to the measured shifts of 27 sites. How well it ranks similar crystals hasn't been tested.", "Spin–orbit coupling is left out, which can move the gradients at and beside Sn. In our tests it moved some heavy elements' by next to nothing, and Bi's in Bi₂Se₃ by over half."], "values": {"sites": {"Sn": {"isomer_shift_mm_per_s": 1.88, "quadrupole_splitting_mm_per_s": 0.58, "Vzz_1e21_V_per_m2": -7.0, "asymmetry": 0.16, "Vzz_axis": "along b"}}}, "structure": {"cell": {"a": 4.502, "b": 5.174, "c": 7.822}, "sites": [["Ba", "1a", 0, 0, 0], ["Ba", "1c", 0.5, 0, 0.495], ["Ga", "1b", 0, 0.5, 0.3259], ["Ga", "1b", 0, 0.5, 0.6452], ["Ga", "1d", 0.5, 0.5, 0.18], ["Sn", "1d", 0.5, 0.5, 0.8321]], "relaxed_in": "r²SCAN", "starting_structure": "a calculated one from the Alexandria database"}, "ground_state": {"method": "r²SCAN", "program": "dft", "energy_above_hull_meV_per_atom": 8, "magnetic_order": "none"}, "notes_on_the_results": {"notes": ["By Löwdin's projections, Sn's valence shell holds 1.23 s and 2.83 p electrons, of which the p orbital along the axis of Vzz holds 1.07 electrons, and the two across it 0.88 each on average. These counts move charge from anions to cations, so they compare only between sites with like neighbours, and to about 0.03 electron. In our tests an imbalance of under 0.2 electron followed the gradient poorly. In a few test crystals an s electron was worth about +3.6 mm/s of shift, and a p electron −0.4.", "The remaining notes are on the crystal's structure and ground state.", "The crystal lies 8 meV per atom above another structure of this formula, one from Alexandria in space group Fmmm."]}, "run_times": {"this_property": ["r²SCAN single point with electric field gradients (6 atoms, 2,184 k-points): 25 s on 16 vCPUs (Intel Xeon).", "r²SCAN single point with electric field gradients (6 atoms, 1,008 k-points): 55 s on 4 vCPUs (Intel Xeon).", "r²SCAN single point (6 atoms, 490 k-points): 38 s on 4 vCPUs (Intel Xeon).", "Together these used 13 vCPU-minutes."]}}